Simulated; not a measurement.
{"material": "amorphous W₆₁Ni₃₉", "nominal_atomic_percent": {"Ni": 39.0, "W": 61.0}, "how_its_cells_were_made": "The learned potential PET-MAD-S 1.6 cooled 6 melts of about 100 atoms (starting temperature 2500 to 2700 K) at 20 to 21 K/ps, with its pressure corrected to DFT's, to 45% of their starting temperature, and then to 300 K in a few ps. VASP, in r²SCAN at one k-point, without spin, then relaxed each glass's atoms and volume at 0 K. So fast a quench leaves more disorder than a real glass has, and the composition may really crystallise or unmix.", "cell": "Number 4 of 6. One cell's values scatter about the glass's.", "atoms_in_the_cell": {"Ni": 39, "W": 61}, "structure": {"method": "A learned potential's quench, relaxed in r²SCAN by VASP.", "cubic_cell_side_angstrom": 11.196, "positions_angstrom": {"Ni": [[2.25, 8.63, 10.08], [7.33, 5.2, 10.48], [4.49, 2.0, 5.76], [6.22, 7.74, 3.68], [1.43, 5.24, 7.82], [3.49, 1.27, 10.53], [2.83, 0.43, 6.58], [4.21, 11.16, 4.54], [6.81, 1.7, 7.46], [10.72, 9.63, 6.02], [1.12, 6.81, 0.23], [3.31, 7.62, 0.84], [9.89, 10.27, 1.72], [4.55, 6.35, 2.61], [1.6, 7.98, 5.24], [0.57, 7.12, 9.0], [3.94, 4.83, 6.88], [6.34, 9.09, 9.74], [6.04, 9.48, 5.29], [8.04, 8.7, 2.24], [5.12, 4.19, 1.94], [0.78, 0.65, 2.13], [6.64, 2.9, 9.83], [9.75, 8.41, 8.46], [2.03, 4.4, 3.38], [9.11, 0.02, 6.45], [8.68, 10.3, 9.85], [5.26, 11.07, 6.95], [8.04, 1.36, 11.13], [2.93, 5.18, 1.13], [2.02, 5.54, 5.54], [0.57, 4.73, 10.07], [2.8, 5.85, 9.94], [5.15, 5.85, 0.18], [10.58, 10.9, 8.42], [11.17, 4.2, 6.31], [10.08, 5.36, 8.2], [6.73, 5.01, 3.66], [1.73, 10.97, 11.0]], "W": [[0.38, 1.0, 6.3], [2.8, 7.25, 7.69], [1.9, 6.91, 2.79], [10.85, 7.02, 6.53], [11.12, 3.16, 4.04], [7.92, 0.72, 2.41], [7.98, 4.1, 8.13], [8.92, 4.97, 5.5], [7.41, 10.13, 7.72], [5.35, 2.05, 3.34], [1.32, 9.43, 7.71], [1.68, 0.92, 8.7], [3.66, 8.87, 3.18], [3.0, 2.77, 1.75], [6.37, 3.57, 5.92], [6.02, 0.43, 9.6], [10.99, 2.8, 8.52], [1.1, 2.41, 11.13], [10.0, 2.23, 1.69], [9.18, 2.44, 6.25], [5.71, 8.2, 1.18], [7.61, 6.94, 8.49], [5.53, 1.39, 0.83], [0.46, 4.63, 1.42], [7.32, 6.26, 1.51], [9.34, 3.5, 10.56], [10.97, 9.03, 10.51], [9.84, 6.16, 10.53], [11.16, 5.92, 4.14], [4.19, 10.02, 0.17], [7.14, 10.33, 0.51], [8.33, 8.09, 10.95], [1.56, 10.45, 4.44], [9.25, 4.86, 2.49], [4.54, 7.56, 9.77], [8.4, 8.23, 6.28], [8.18, 2.86, 3.88], [3.55, 9.35, 6.05], [5.51, 8.22, 7.42], [2.53, 3.5, 9.09], [3.24, 0.21, 2.16], [10.51, 0.53, 10.87], [1.35, 9.27, 1.51], [4.47, 3.6, 10.77], [6.94, 0.79, 5.14], [5.83, 10.37, 2.87], [7.32, 3.34, 1.31], [4.25, 4.3, 4.38], [6.41, 6.11, 6.08], [8.54, 6.98, 4.03], [4.1, 6.92, 5.06], [10.75, 8.69, 3.75], [2.42, 1.79, 4.21], [10.29, 7.34, 1.62], [5.47, 5.22, 8.67], [4.43, 2.07, 8.18], [10.17, 0.67, 4.09], [3.71, 10.25, 8.76], [2.2, 3.07, 6.45], [8.79, 1.46, 8.78], [8.39, 9.93, 4.32]]}}, "density": {"method": "The volume that VASP's r²SCAN gave after the learned potential's quench.", "known_error": "Against 31 measured amorphous metals it was 3% high on average, and its root-mean-square error in a change was 9%.", "g_per_cm3": 16.0}, "resistivity": {"method": "Calculated by the Kubo–Greenwood formula, in r²SCAN without spin, by our plane-wave PAW DFT code, at 500 eV on a shifted 3×3×3 mesh. The formula's delta function is broadened to a half-width of 0.1 eV at 1/e of its height. The conductivity is averaged over the axes. The structure is VASP's relaxed one, with no thermal motion, so the temperature enters only by the Fermi function. Spin–orbit coupling, localisation beyond the cell, and a real sample's impurities, voids and surfaces are left out.", "known_error": "It narrowly missed our bar on 93 measured amorphous metals with under 40% of Mn, Fe and Co. It was about 10% low on average, and the root-mean-square error of the logarithm was 26% (32% among films), against 53% for one constant. By a split made afterwards, the 71 that are based on transition metals give 21% against 28%, with 83% of clearly different pairs in the right order, where our bar is 85%. All ten that measure over 300 µΩ cm came out at 0.4 to 0.7 of that. Only one of the 93 held nitrogen, and none was a boride or phosphide of an early transition metal.", "at_300_k_microohm_cm": 137.0, "at_other_broadenings_microohm_cm": {"0.05 eV": 146.0, "0.2 eV": 131.0, "0.4 eV": 128.0}, "notes_on_the_results": {"cautions": ["Among the checked alloys that were calculated at 100 to 200 µΩ cm, one constant did as well as this method (22%), so a small difference from another such alloy may not be real."]}}, "density_of_states": {"method": "Our sums over the same levels, in r²SCAN without spin, by our plane-wave PAW DFT code, each broadened by exp(−x²/s²) with s = 0.15 eV, and counting both spins.", "known_error": "It wasn't checked against measurements. A measured Sommerfeld coefficient is larger than the bare one, by the electrons' coupling to vibrations and spins.", "at_the_fermi_level_per_ev_and_atom": 0.8}, "run_times": ["r²SCAN ground state and Kubo–Greenwood sums in our DFT code (100 atoms): 274 s on 16 vCPUs (AMD EPYC)."]}